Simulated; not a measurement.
{"formula": "Co2Pt3Zn", "space_group": "P4/mmm", "property": "orbital make-up of the electronic states", "method": {"name": "r²SCAN, with Löwdin's projections of the states", "program": "our DFT code", "known_error": "In our tests on 61 crystals, our DFT code and VASP agreed within 0.05 eV on a centre and 1 point on a share nine times in ten, but another choice of orbitals often changes a share by 10 to 60% of itself, and typically moves a centre by 0.1 eV, or by 0.3 for an early metal's d and 0.7 for a metal's p."}, "notes": ["Our DFT code projects the states on free atoms' orbitals, made orthogonal by Löwdin's method, and our own script averages over energy, so counts and shares are approximate.", "A shell's centre is the mean energy of the middle 80% of its filled states, over all its element's atoms, and its marks are the means around their 10% and 90% points. Its count includes its share of the bonds, so a formally empty shell has one too.", "In our tests against measurement (in arXiv:1505.05245 and arXiv:2007.11150), r²SCAN put the d states of Zn and Cd 1.6 to 3.2 eV too high.", "Energies are from the Fermi level, and states are counted down to −12 eV, or −17 for Zn 3d. A shell may have gaps between its marks, so its centre is a mean and needn't be a level. Weight in a distant band can pull a mark far out, and the centre too.", "Densities of states are of both spins, and are converged to about 5%, except beside narrow peaks and in dips. Those at the Fermi level are averaged over about 0.1 eV, so beside a steep edge they take in its tail.", "The rest of the states lies in shells that aren't named, such as most elements' outer s, or in no orbital, as between the atoms. Most metals' empty p shells aren't projected on, so their neighbours' counts and shares take in part of that weight.", "These states are calculated without spin–orbit coupling, which would split Pt 5d.", "The remaining notes are on the crystal's structure and ground state.", "r²SCAN puts the magnetic metals Cr, Fe and Co too low in energy beside many of their compounds, so one that has been made can seem unstable, most of all where that element is among its competing phases.", "r²SCAN can give a metal moments that are too large, or that the real one lacks, and can choose the wrong order."], "values": {"filled_shells": {"Co 3d": {"electrons_per_atom": 7.6, "centre_eV": -2.75, "lower_mark_eV": -5.1, "upper_mark_eV": -0.6}, "Pt 5d": {"electrons_per_atom": 9.1, "centre_eV": -3.64, "lower_mark_eV": -6.0, "upper_mark_eV": -1.3}, "Zn 3d": {"electrons_per_atom": 10.0, "centre_eV": -7.5, "lower_mark_eV": -8.0, "upper_mark_eV": -6.2}}, "states_at_the_fermi_level_per_eV_per_atom": 0.55, "mean_states_per_eV_per_atom_in_ranges_from_the_fermi_level": {"−1.5 to 0 eV": 0.96, "−0.3 to 0 eV": 0.66, "0 to 0.3 eV": 0.55, "0 to 1.5 eV": 0.68}, "shares_at_the_fermi_level_percent": {"Co 3d": 59, "Pt 5d": 24, "the rest": 17}, "states_at_the_fermi_level_per_eV_per_atom_of_its_element": {"Co 3d": 0.98, "Pt 5d": 0.27, "Zn 3d": 0.009}}, "structure": {"cell": {"a": 2.732, "c": 10.969}, "sites": [["Co", "2g", 0, 0, 0.167], ["Pt", "1c", 0.5, 0.5, 0], ["Pt", "2h", 0.5, 0.5, 0.3312], ["Zn", "1b", 0, 0, 0.5]], "relaxed_in": "r²SCAN", "starting_structure": "a calculated one from the Alexandria database"}, "ground_state": {"method": "r²SCAN", "program": "our DFT code", "energy_above_hull_meV_per_atom": 19, "magnetic_order": "ferromagnetic"}, "notes_on_the_results": {"notes": ["Within 1.5 eV of the Fermi level the density of states, per eV and atom and averaged over about 0.1 eV, is highest (1.54) at −1.30 eV. Within 1.5 eV of the Fermi level it is lowest (0.33) at the upper end of that range."]}, "run_times": {"this_property": ["Our DFT code, r²SCAN single point with density of states (6 atoms, 676 k-points, 3,456-point k-mesh for the density of states, spin-polarised): 21 s on 16 vCPUs (AMD EPYC)."]}}